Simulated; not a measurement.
{"formula": "RaSrEuBiO6", "space_group": "P-1", "property": "magnetic ordering temperature, exchange couplings and magnons", "method": {"name": "r²SCAN+U (U = 5.4 eV on Eu) linear response, with a classical Monte Carlo", "program": "The DFT code and UppASD 6.0.2", "known_error": "Our tests had too few crystals with such spins to give its error."}, "notes": ["The spins are turned slightly, with all the electrons free to relax, and the energy is mapped on E = −Σ J e·e over pairs of unit vectors, so a positive J favours parallel spins.", "The response is on a k-mesh of 64 points, with 212 empty bands and a smearing of 0.05 eV.", "The Curie–Weiss temperature is much rougher than an ordering temperature, and can have the wrong sign where couplings compete.", "With the same couplings, quantum spins S would have mean-field and Curie–Weiss temperatures (S + 1)/S times as large as these classical ones.", "The model leaves out the spins' dipolar energy, which matters where they order at a few kelvin.", "With a U the couplings and magnons may still be too strong. Classical spins order too low, which can hide that in the temperature.", "An element's sites are numbered as they come in the structure.", "The values leave out spin–orbit coupling.", "The remaining notes are on the crystal's structure and ground state.", "Rough estimates, from structures that learned potentials relaxed, put some other structures of this formula higher, and DFT didn't calculate them.", "Nearly all the compounds of Ra from which the hull is built are copies of like elements' compounds, so a missing competing phase is likelier than usual.", "r²SCAN puts Eu's filled 4f levels too high, which narrows the gap of a compound of divalent Eu or closes it, and its volume can be 5% too small. It also binds trivalent Eu too weakly, by about 0.6 eV for each Eu atom beyond its usual error, in our test against measurement.", "Beside the open 4f shell of trivalent Ce, Eu or Yb, the gap in r²SCAN usually opens at the 4f levels, and was 4 to 8 times too narrow in our tests on five oxides.", "r²SCAN can choose the wrong magnetic order, or give one to a crystal that really has none."], "caution": "Some of these results are doubtful; see the notes after them.", "structure": {"cell": {"a": 6.11, "b": 6.116, "c": 8.612, "alpha": 89.74, "beta": 89.9, "gamma": 89.89}, "sites": [["Ra", "2i", 0.0046, 0.5133, 0.2503], ["Sr", "2i", 0.5005, 0.0242, 0.2493], ["Eu", "1a", 0, 0, 0], ["Eu", "1h", 0.5, 0.5, 0.5], ["Bi", "1b", 0, 0, 0.5], ["Bi", "1e", 0.5, 0.5, 0], ["O", "2i", 0.0774, -0.0179, 0.7398], ["O", "2i", 0.217, 0.2641, 0.4795], ["O", "2i", 0.2308, 0.2873, 0.0144], ["O", "2i", 0.2698, 0.7925, 0.453], ["O", "2i", 0.2994, 0.7759, 0.0451], ["O", "2i", 0.4534, 0.5525, 0.7598]], "relaxed_in": "r²SCAN", "starting_structure": "a guess, made by putting other elements into another crystal's structure, with its cell estimated from like compounds, by learned potentials and a fit to DFT's volumes"}, "values": {"curie_temperature_K": null}, "ground_state": {"method": "r²SCAN", "program": "dft", "energy_above_hull_meV_per_atom": 27, "magnetic_order": "ferromagnetic"}, "notes_on_the_results": {"notes": ["None of the figures below is given as a value, since its Eu has the moment of the trivalent ion, whose real orbital moment cancels its spin, so that the real crystal may lack the model's spins on Eu.", "In this calculation it is an insulator. Its spins are Eu1 6.00 and Eu2 6.00 μB, with what they induce around them.", "The chief couplings in meV, each with the first atom's number of such neighbours: Eu1–Eu2 +0.03 (8 at 6.10 Å); Eu1–Eu1 +0.01 (4 at 6.11 Å); Eu2–Eu2 +0.02 (4 at 6.11 Å), +0.02 (2 at 8.65 Å).", "All of one atom's couplings add up to: Eu1 +0.34, Eu2 +0.37 meV. The model fades them out between 7 and 14 Å, and each sum is of the faded ones, though the chief couplings are given whole.", "In the model this order is stable against every small turn, so no spiral, canting or other order lies lower.", "In a classical Monte Carlo (UppASD) it orders at 1.1 K, against 1.4 K in mean field. The Curie–Weiss temperature is +1.4 K for these classical spins.", "Magnons, by UppASD's linear spin-wave theory without anisotropy: their band is 0.18 meV wide, and the stiffness D of ħω = Dq² is 0.74 meV Å², the geometric mean of three principal values that run from 0.41 to 1.0. That is an exchange stiffness A of 0.01 pJ/m.", "In our tests this response put near neighbours' couplings up to about 4 meV too far in favour of the order that it started from. With couplings as weak as these, that can decide whether the order is stable, and raise its temperature and its magnons' energies and speeds.", "The remaining notes are on the crystal's structure and ground state.", "Its Eu has a moment of about 6 μB, which marks it as trivalent, or nearly so. The real trivalent ion has no moment in its ground state, since its orbital moment, which is left out here, cancels its spin. r²SCAN also puts its one empty majority-spin 4f level at or just above the Fermi level, which closes any real gap or makes it far too narrow."]}, "run_times": {"this_property": ["r²SCAN+U single point (20 atoms, 60 k-points, spin-polarised, light settings): 2.4 min on 16 vCPUs (Intel Xeon).", "r²SCAN+U single point with exchange couplings, with its SCF unconverged (20 atoms, 64 k-points, spin-polarised): 5.0 min on 16 vCPUs (Intel Xeon).", "r²SCAN+U single point with exchange couplings (20 atoms, 64 k-points, spin-polarised): 17 min on 16 vCPUs (Intel Xeon).", "UppASD, classical Heisenberg Monte Carlo temperature scan with the model's ground state and spin waves (2 spins and 78 couplings per cell, supercells of some thousands of spins): 15 s on 16 vCPUs (Intel Xeon).", "Together these used 6.6 vCPU-hours."]}}